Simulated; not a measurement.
{"fragment": "SiCl", "formula": "SiCl", "covered_by": "O*, 12 in the cell, or 10.2 a nm²", "face": "CoSi(100)", "about": "Part of a network of reactions for the thermal atomic layer deposition of CoSi on itself. The slab was cut from the crystal at rev-vdW-DF2's lattice (a = 4.419 Å), and is 7.5 Å thick, with its lowest 50% of atoms held and Co and Si outermost. In rev-vdW-DF2 it had the lowest surface energy, by only 1 to 3%, of 29 endings of 6 low-index faces that aren't polar, each in its smallest cell, at chemical potentials midway between those of the film's equilibria with its two neighbouring solids. In rev-vdW-DF2's tests of this slab with Cl, CO and an adatom, a finer k-mesh than the energies' moved an energy of adsorption by up to 0.008 eV (0.5%), a wider cell (where the site was the same) by 0.005 eV (0.3%), and more held layers by 0.01 eV (0.7%), where the percentages are of those energies' mean size. The clean slab has no moment in rev-vdW-DF2, but r²SCAN+rVV10 has a magnetic state that is 20 meV an atom lower, which isn't used.", "method": "Plane-wave PAW DFT in our DFT code. rev-vdW-DF2 made the structures and vibrations, from starts that learned potentials proposed, and r²SCAN+rVV10, optB88-vdW and RPBE are single points on those structures. optB88-vdW is close kin to rev-vdW-DF2, so their agreement shows little. RPBE has no dispersion, so it binds large fragments too weakly, to the slab and to each other. A star marks what is adsorbed. Energies are electronic, with no zero-point energy unless they say so. PET-MAD ran with D3 dispersion. The slab is Co48Si48, with its lowest 48 atoms held, in a cell of 1.17 nm² by 25 Å, with a dipole correction. Its k-mesh is 2×2 shifted for structures and 3×3 for energies, which are extrapolated from a Gaussian smearing of 0.2 eV. Each energy had a search for lower electronic states. rev-vdW-DF2's also tested for a magnet, and the other methods have spin only where it found one. In a bond or a structure the slab's atoms are marked (s) and the layer's (l), and z is from the slab's highest atom under the layer alone. Atoms count as bonded within 1.22 times the sum of their covalent radii plus 0.1 Å, and hollows of different stacking aren't told apart. Wavenumbers are with the slab held still, so by the reduced mass the stretch of a bond to one of its atoms is too low, by up to about half where that atom is much the lighter. The layer is held still too, so the stretch of a heavy atom's bond to one of its light atoms can be several times too low. The layer's copies are spectators, and whatever the equation names is added to them. Every structure has that same count, which stay whole on the slab but are arranged anew, and its energy is taken against the layer alone, as its own search arranged it, which needn't be the lowest way. What is added can squeeze the spectators into the rest of a small cell, which can cost more than on a wide face at this coverage. Only a metal atom that is added, bare or in a complex, may bond to spectators, and not if one of its ligands is their like. Any other bond to one counts as another species, and so as another step. Whether such a layer would form, or last at a process's temperature, isn't tested here.", "the_layer_alone_in_rev-vdW-DF2": {"copies_by_their_bonds": {"O to 1 Co and 2 Si": 6, "O to 2 Co and 1 Si": 4, "O to 2 Si": 1, "O to 1 Co and 1 Si": 1}, "copies_under_a_slab_atom": 1, "it_rebuilds_the_face": "It moves atoms of the slab by up to about 1.8 Å."}, "known_errors": ["Against 9 binding energies of H, O and small molecules on Ru, Rh and Ir, derived from measurements, the mean absolute error was 0.33 eV (29% of the mean size) in rev-vdW-DF2, 0.49 (43%) in r²SCAN+rVV10, 0.33 (29%) in optB88-vdW and 0.29 (25%) in RPBE. In rev-vdW-DF2, all of them were too strong. RPBE's error is mostly that of NH₃ and two alkanes, which it binds too weakly or not at all. In rev-vdW-DF2, 7 differences between them of over 0.2 eV (0.61 on average) were 25% off, and 100% had the right sign. So rev-vdW-DF2 missed our pass mark (0.2 eV and 25%, with differences under 50% off and 85% right in sign). Trends between faces are barely tested. No measured case had a halogen, a precursor or a large ligand, or was on Mo or a compound.", "That check is of clean faces. Among spectators only two values were checked, water's binding among O on Ru and CO's barrier to burning among O on Rh (with 0.44 of a layer, against the measured 0.5), and the mean absolute error was 0.18 eV (20% of the mean size) in rev-vdW-DF2, 0.33 (37%) in r²SCAN+rVV10, 0.18 (21%) in optB88-vdW and 0.27 (30%) in RPBE. These are too few for a pass.", "A lower arrangement may exist. A fragment that is no step's reactant has seldom had such a start.", "Of 161 random states and tops on covered faces, a search twice as long from another seed found one lower by over 0.1 eV for 29 (18%), by 1.12 eV at most, and only a higher one for 25. It found one for 1 of the 2 that had none.", "In 14 random cases with no spin in the narrower cells, VASP's r²SCAN+rVV10 gave the saddles' heights over their two ends within 0.008 eV of this program's on average (1.0% of their mean size), and 0.04 eV at worst."], "search": "The learned potential PET-MAD relaxed 56 starts, and then 48 changes to the lowest. Some were set aside, as it bonded to a spectator (22 starts). Another learned potential relaxed the lowest again. DFT relaxed 6 of the proposed structures. The given state is from one that was taken from the path of a step.", "reaction": "SiH4(g) + HCl(g) → SiCl* + 2.5 H2(g)", "its_energy_eV": {"covered": {"rev-vdW-DF2": -1.6, "r²SCAN+rVV10": -1.61, "optB88-vdW": -1.56, "RPBE": -0.86, "range": "0.75 eV, 53% of their mean size (0.05 eV without RPBE)", "signs": "agree"}, "clean": {"rev-vdW-DF2": -1.51, "r²SCAN+rVV10": -1.51, "optB88-vdW": -1.4, "RPBE": -0.83}}, "rise_from_the_clean_face_eV": {"rev-vdW-DF2": -0.09, "optB88-vdW": -0.16, "RPBE": -0.03, "range": "0.13 eV, of values near zero (0.07 eV without RPBE)", "signs": "too near zero to tell"}, "in_rev-vdW-DF2": {"bonded": "Si to 3 Co and 1 Si", "bonded_on_the_clean_face": "Si to 2 Co and 3 Si; Cl to 1 Co", "bonds_to_the_slab_Å": {"Si1–Co(s)": [2.14, 2.27, 2.37], "Si1–Si(s)": [2.68]}, "own_bonds_Å": {"Si1–Cl2": 2.04}, "bader_charge_e": 0.44, "bader_charges_e": {"Si1": 1.13, "Cl2": -0.69}, "work_function_eV": {"the_layer_alone": 5.96, "with_it": 5.85}, "moment_of_the_cell_μB": {"the_layer_alone": 5.0, "with_it": 4.54}, "wavenumbers_cm-1": "49 65 189 217 280 589", "to_the_nearest_spectators_Å": ["Si1–O(l) 2.79", "Si1–O(l) 3.27", "Si1–O(l) 3.49"], "structure_Å": "Si1 0.00 0.00 -0.38; Cl2 0.59 0.50 1.51; Co(s) 0.34 0.38 -2.46; Si(s) -2.09 -1.60 -0.90; Co(s) 1.00 -1.91 -1.36; Co(s) -1.93 0.67 -1.36; O(l) -0.73 -2.67 -0.73; O(l) -2.80 -1.37 0.61; O(l) -0.28 3.46 -0.75"}, "notes_on_the_results": {"doubts": ["SiCl*, with the layer, moves an atom of the slab by about 2.32 Å, so it doesn't simply lie on the face as that was cut.", "SiCl* has a moment, but r²SCAN+rVV10 would make the whole slab a magnet. So that method ran without spin, and its energy includes rev-vdW-DF2's change with spin, of -0.14 eV.", "In rev-vdW-DF2 1 of 6 starts of SiCl* didn't stay as they were. The lowest of those moved an atom of the surface by 2.4 Å, 2.74 eV above the given state.", "The layer alone has a moment, but r²SCAN+rVV10 would make the whole slab a magnet. So that method ran without spin, and its energy includes rev-vdW-DF2's change with spin, of -0.13 eV."]}, "run_times": ["a search for a fragment's layers with the learned potential PET-MAD (124 atoms): 7,190 s on 16 vCPUs (AMD EPYC).", "anneals by molecular dynamics, and relaxations with a learned potential, and not DFT (108 atoms): 140 s on one shared H100.", "relaxations with a learned potential, and not DFT, 2 runs (108 to 110 atoms): 2 to 3 s each on one shared H100.", "rev-vdW-DF2 relaxation of a slab in our DFT code, 13 runs (108 to 110 atoms): 75 to 793 s each on 16 vCPUs (AMD EPYC, Intel Xeon).", "rev-vdW-DF2 single point on a slab in our DFT code, with a search for lower electronic states, 7 runs (108 to 110 atoms): 133 to 1,502 s each on 16 vCPUs (AMD EPYC, Intel Xeon).", "a search for a fragment's poses with the learned potential PET-MAD (98 atoms): 176 s on 16 vCPUs (AMD EPYC).", "a search for a fragment's poses among spectators with the learned potential PET-MAD (110 atoms): 776 s on 16 vCPUs (Intel Xeon).", "rev-vdW-DF2 single point on a slab in our DFT code, with a search for lower electronic states, 3 runs (108 to 110 atoms): 425 to 1,143 s each on 32 vCPUs (AMD EPYC, Intel Xeon).", "r²SCAN+rVV10 single point on a slab in our DFT code, with a search for lower electronic states, 3 runs (108 to 110 atoms): 220 to 295 s each on 16 vCPUs (AMD EPYC, Intel Xeon).", "optB88-vdW single point on a slab in our DFT code, with a search for lower electronic states, 3 runs (108 to 110 atoms): 449 to 1,132 s each on 32 vCPUs (AMD EPYC, Intel Xeon).", "RPBE single point on a slab in our DFT code, with a search for lower electronic states, 3 runs (108 to 110 atoms): 227 to 991 s each on 32 vCPUs (AMD EPYC, Intel Xeon).", "rev-vdW-DF2 force constants of an adsorbate by finite differences in our DFT code (110 atoms): 847 s on 16 vCPUs (Intel Xeon)."]}